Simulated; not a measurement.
{"series": "an impurity on one Hf site of amorphous HfO₂ (at atom Hf175) in a stack of amorphous HfO₂ on amorphous InGaZn₄O₇, by its element", "what_changes": "its element", "about": "These values are gathered from the members' own records, and the series may have further members that aren't given here. A pair of members is compared in the methods that have both. The methods disagree on it if two put it in opposite orders, each by more than any stated margin, and it's otherwise too close to tell if one is within that margin. Signs are counted likewise. A percentage is null where the mean size is within the margin. Agreement between methods doesn't show that they're right.", "quantities": [{"quantity": "the level +1/0, in eV over the valence edge of amorphous InGaZn₄O₇", "methods_and_checks": ["Plane-wave PAW DFT, with waves that fade out about a cutoff of 510 eV and end at 561, the one k-point (¼, ¼, ¼) and 0.01 eV of Gaussian smearing. The meta-GGA r²SCAN and the screened hybrid HSE06 each relaxed all the atoms, at a fixed lattice. Each cell is a periodic stack of 200 to 350 atoms or so, and a charge's images are corrected for in a model of layered dielectrics. Each charge has the lowest form that a search found near that site with the charge kept at the defect. Where a level lies outside the stack's gap, one of its charges is only metastable, and may lie several eV over a form that gives its carrier to the bands. A layer's band edges are calculated apart, in the same functional on a k-mesh, and lined up by the potential at its inner atoms. They are the bulk material's, and lack a thin layer's confinement, though a monolayer's are those of the lone sheet. A crystal's have r²SCAN's shift from spin–orbit coupling, which nothing else has, and a glass's lie in the tails of its bands. Against 10 measured levels of dangling bonds at Si and SiC under SiO₂, HSE06 was 0.58 eV off on average (28% of the gap). That failed our check, as it did no better between like cases than predicting no change. On Si its +1/0 levels were on average 0.31 eV too low (28%), and its 0/−1 levels 0.13 eV too high (12%). On SiC those of a C adatom over a second-layer C, which may not be the measured centre, were 2.01 eV too high (62%). Against 46 measured levels of main-group defects in bulk crystals, placed in the middle of such stacks' channels, HSE06 gave a value for 43, and was 0.13 eV off on average (7% of the gap). That missed our marks, but beat predicting no change between like cases. Against 24 measured levels of transition metals placed likewise, HSE06 was 0.18 eV off on average (13% of the gap). That passed our check. Against 9 measured levels in insulators, which are less surely assigned, HSE06 gave a value for 7, and was 0.54 eV off on average (8% of the insulator's calculated gap), mostly too low. That missed our marks, but beat predicting no change between like cases. Against 36 measured valence offsets at insulators, HSE06 was 0.73 eV off on average (36% of their size), mostly too low. That missed our marks, but beat predicting no change between like cases. HSE06's isotropic hyperfine couplings were a median of 22% from 9 measured ones. That missed our marks, but beat predicting no change between like cases."], "members": [{"member": "Al in place of Hf, 1.0 Å into the amorphous HfO₂ from interface 1, amorphous InGaZn₄O₇ under amorphous HfO₂ (at Hf175, which was bonded to five O)", "note": "In HSE06 these two charges are never the lowest together. In charge 0 the atoms ended in different forms in HSE06 and r²SCAN, so part of their difference is one of structure. In HSE06's charge +1 the stack's own anions have bonded to each other (O131–O210), which takes two holes. A level that makes such a bond may be the stack's own, and the search reaches it beside only some defects. A cell of twice the area moves HSE06's energy of charge +1 by +0.15 eV, so the values aren't converged to better than that.", "HSE06": 1.78, "HISS": 2.31, "TASK": 0.53, "r²SCAN": 0.62}, {"member": "C in place of Hf, 1.2 Å into the amorphous HfO₂ from interface 1, amorphous InGaZn₄O₇ under amorphous HfO₂ (at Hf175, which was bonded to five O)", "note": "In HSE06 these two charges are never the lowest together. In HSE06 these atoms have left their sites in the clean stack, by up to 3.1 Å: in charge +2 and +1, O210. The energies and levels of such a charge include that rearrangement. In HSE06's charge +2 the stack's own anions have bonded to each other (O210–O213), which takes two holes. A level that makes such a bond may be the stack's own, and the search reaches it beside only some defects.", "HISS": 1.46, "TASK": -0.28, "r²SCAN": 0.13}, {"member": "La in place of Hf, 0.8 Å into the amorphous HfO₂ from interface 1, amorphous InGaZn₄O₇ under amorphous HfO₂ (at Hf175, which was bonded to five O)", "note": "In HSE06 these two charges are never the lowest together. In charge −1 the atoms ended in different forms in HSE06 and r²SCAN, so part of their difference is one of structure. In HSE06's charge +1 the stack's own anions have bonded to each other (O210–O213), which takes two holes. A level that makes such a bond may be the stack's own, and the search reaches it beside only some defects.", "HSE06": 2.38, "HISS": 3.01, "TASK": 1.14, "r²SCAN": 1.17}, {"member": "Mg in place of Hf, 0.7 Å into the amorphous HfO₂ from interface 1, amorphous InGaZn₄O₇ under amorphous HfO₂ (at Hf175, which was bonded to five O)", "note": "In HSE06 these two charges are never the lowest together. In HSE06's charge +2 and 0 the stack's own anions have bonded to each other (O195–O243 and O210–O213), which takes two holes. A level that makes such a bond may be the stack's own, and the search reaches it beside only some defects. A cell of twice the area moves HSE06's energy of charge +2 by +0.15 eV and −2 by +0.32 eV, so the values aren't converged to better than that. In a cell of twice the area, charge −2 relaxed to other bonds, which is part of its change there.", "HSE06": 1.23, "HISS": 1.68, "TASK": 0.11, "r²SCAN": 0.45}, {"member": "Sc in place of Hf, 0.7 Å into the amorphous HfO₂ from interface 1, amorphous InGaZn₄O₇ under amorphous HfO₂ (at Hf175, which was bonded to five O)", "note": "In HSE06 these two charges are never the lowest together. In charge −1 the atoms ended in different forms in HSE06 and r²SCAN, so part of their difference is one of structure. In HSE06's charge +1 the stack's own anions have bonded to each other (O210–O213), which takes two holes. A level that makes such a bond may be the stack's own, and the search reaches it beside only some defects.", "HSE06": 1.61, "HISS": 2.15, "TASK": 0.48, "r²SCAN": 0.49}, {"member": "Y in place of Hf, 0.7 Å into the amorphous HfO₂ from interface 1, amorphous InGaZn₄O₇ under amorphous HfO₂ (at Hf175, which was bonded to five O)", "note": "In HSE06 these two charges are never the lowest together. In HSE06's charge +1 the stack's own anions have bonded to each other (O210–O213), which takes two holes. A level that makes such a bond may be the stack's own, and the search reaches it beside only some defects.", "HSE06": 1.72, "TASK": 0.64, "r²SCAN": 0.61}]}, {"quantity": "the level +1/−1, in eV over the valence edge of amorphous InGaZn₄O₇", "methods_and_checks": ["Plane-wave PAW DFT, with waves that fade out about a cutoff of 510 eV and end at 561, the one k-point (¼, ¼, ¼) and 0.01 eV of Gaussian smearing. The meta-GGA r²SCAN and the screened hybrid HSE06 each relaxed all the atoms, at a fixed lattice. Each cell is a periodic stack of 200 to 350 atoms or so, and a charge's images are corrected for in a model of layered dielectrics. Each charge has the lowest form that a search found near that site with the charge kept at the defect. Where a level lies outside the stack's gap, one of its charges is only metastable, and may lie several eV over a form that gives its carrier to the bands. A layer's band edges are calculated apart, in the same functional on a k-mesh, and lined up by the potential at its inner atoms. They are the bulk material's, and lack a thin layer's confinement, though a monolayer's are those of the lone sheet. A crystal's have r²SCAN's shift from spin–orbit coupling, which nothing else has, and a glass's lie in the tails of its bands. Against 10 measured levels of dangling bonds at Si and SiC under SiO₂, HSE06 was 0.58 eV off on average (28% of the gap). That failed our check, as it did no better between like cases than predicting no change. On Si its +1/0 levels were on average 0.31 eV too low (28%), and its 0/−1 levels 0.13 eV too high (12%). On SiC those of a C adatom over a second-layer C, which may not be the measured centre, were 2.01 eV too high (62%). Against 46 measured levels of main-group defects in bulk crystals, placed in the middle of such stacks' channels, HSE06 gave a value for 43, and was 0.13 eV off on average (7% of the gap). That missed our marks, but beat predicting no change between like cases. Against 24 measured levels of transition metals placed likewise, HSE06 was 0.18 eV off on average (13% of the gap). That passed our check. Against 9 measured levels in insulators, which are less surely assigned, HSE06 gave a value for 7, and was 0.54 eV off on average (8% of the insulator's calculated gap), mostly too low. That missed our marks, but beat predicting no change between like cases. Against 36 measured valence offsets at insulators, HSE06 was 0.73 eV off on average (36% of their size), mostly too low. That missed our marks, but beat predicting no change between like cases. HSE06's isotropic hyperfine couplings were a median of 22% from 9 measured ones. That missed our marks, but beat predicting no change between like cases."], "members": [{"member": "Al in place of Hf, 1.0 Å into the amorphous HfO₂ from interface 1, amorphous InGaZn₄O₇ under amorphous HfO₂ (at Hf175, which was bonded to five O)", "note": "In charge 0 the atoms ended in different forms in HSE06 and r²SCAN, so part of their difference is one of structure. In HSE06's charge +1 the stack's own anions have bonded to each other (O131–O210), which takes two holes. A level that makes such a bond may be the stack's own, and the search reaches it beside only some defects. A cell of twice the area moves HSE06's energy of charge +1 by +0.15 eV, so the values aren't converged to better than that.", "HSE06": 1.41, "HISS": 1.92, "TASK": 0.26, "r²SCAN": 0.43}, {"member": "La in place of Hf, 0.8 Å into the amorphous HfO₂ from interface 1, amorphous InGaZn₄O₇ under amorphous HfO₂ (at Hf175, which was bonded to five O)", "note": "In charge −1 the atoms ended in different forms in HSE06 and r²SCAN, so part of their difference is one of structure. In HSE06's charge +1 the stack's own anions have bonded to each other (O210–O213), which takes two holes. A level that makes such a bond may be the stack's own, and the search reaches it beside only some defects.", "HSE06": 1.77, "HISS": 2.28, "TASK": 0.72, "r²SCAN": 0.81}, {"member": "Sc in place of Hf, 0.7 Å into the amorphous HfO₂ from interface 1, amorphous InGaZn₄O₇ under amorphous HfO₂ (at Hf175, which was bonded to five O)", "note": "In charge −1 the atoms ended in different forms in HSE06 and r²SCAN, so part of their difference is one of structure. In HSE06's charge +1 the stack's own anions have bonded to each other (O210–O213), which takes two holes. A level that makes such a bond may be the stack's own, and the search reaches it beside only some defects.", "HSE06": 1.53, "HISS": 2.05, "TASK": 0.5, "r²SCAN": 0.58}, {"member": "Y in place of Hf, 0.7 Å into the amorphous HfO₂ from interface 1, amorphous InGaZn₄O₇ under amorphous HfO₂ (at Hf175, which was bonded to five O)", "note": "In HSE06's charge +1 the stack's own anions have bonded to each other (O210–O213), which takes two holes. A level that makes such a bond may be the stack's own, and the search reaches it beside only some defects.", "HSE06": 1.65, "HISS": 2.17, "TASK": 0.64, "r²SCAN": 0.7}], "agreement": {"margin": 0.05, "HISS against HSE06": {"on_each_member's_sign": {"agree": 4, "disagree": 0}, "on_each_pair's_order": {"agree": 6, "disagree": 0}, "mean_difference": 0.515, "mean_absolute_difference_as_percent_of_the_mean_size": 32.4, "mean_absolute_difference_in_changes_between_members_as_percent_of_their_mean_size": 3.3}, "TASK against HSE06": {"on_each_member's_sign": {"agree": 4, "disagree": 0}, "on_each_pair's_order": {"agree": 6, "disagree": 0}, "mean_difference": -1.06, "mean_absolute_difference_as_percent_of_the_mean_size": 66.7, "mean_absolute_difference_in_changes_between_members_as_percent_of_their_mean_size": 36.7}, "r²SCAN against HSE06": {"on_each_member's_sign": {"agree": 4, "disagree": 0}, "on_each_pair's_order": {"agree": 6, "disagree": 0}, "mean_absolute_difference_as_percent_of_the_mean_size": 60.4, "mean_absolute_difference_in_changes_between_members_as_percent_of_their_mean_size": 8.3}}}, {"quantity": "the level 0/−1, in eV over the valence edge of amorphous InGaZn₄O₇", "methods_and_checks": ["Plane-wave PAW DFT, with waves that fade out about a cutoff of 510 eV and end at 561, the one k-point (¼, ¼, ¼) and 0.01 eV of Gaussian smearing. The meta-GGA r²SCAN and the screened hybrid HSE06 each relaxed all the atoms, at a fixed lattice. Each cell is a periodic stack of 200 to 350 atoms or so, and a charge's images are corrected for in a model of layered dielectrics. Each charge has the lowest form that a search found near that site with the charge kept at the defect. Where a level lies outside the stack's gap, one of its charges is only metastable, and may lie several eV over a form that gives its carrier to the bands. A layer's band edges are calculated apart, in the same functional on a k-mesh, and lined up by the potential at its inner atoms. They are the bulk material's, and lack a thin layer's confinement, though a monolayer's are those of the lone sheet. A crystal's have r²SCAN's shift from spin–orbit coupling, which nothing else has, and a glass's lie in the tails of its bands. Against 10 measured levels of dangling bonds at Si and SiC under SiO₂, HSE06 was 0.58 eV off on average (28% of the gap). That failed our check, as it did no better between like cases than predicting no change. On Si its +1/0 levels were on average 0.31 eV too low (28%), and its 0/−1 levels 0.13 eV too high (12%). On SiC those of a C adatom over a second-layer C, which may not be the measured centre, were 2.01 eV too high (62%). Against 46 measured levels of main-group defects in bulk crystals, placed in the middle of such stacks' channels, HSE06 gave a value for 43, and was 0.13 eV off on average (7% of the gap). That missed our marks, but beat predicting no change between like cases. Against 24 measured levels of transition metals placed likewise, HSE06 was 0.18 eV off on average (13% of the gap). That passed our check. Against 9 measured levels in insulators, which are less surely assigned, HSE06 gave a value for 7, and was 0.54 eV off on average (8% of the insulator's calculated gap), mostly too low. That missed our marks, but beat predicting no change between like cases. Against 36 measured valence offsets at insulators, HSE06 was 0.73 eV off on average (36% of their size), mostly too low. That missed our marks, but beat predicting no change between like cases. HSE06's isotropic hyperfine couplings were a median of 22% from 9 measured ones. That missed our marks, but beat predicting no change between like cases."], "members": [{"member": "Al in place of Hf, 1.0 Å into the amorphous HfO₂ from interface 1, amorphous InGaZn₄O₇ under amorphous HfO₂ (at Hf175, which was bonded to five O)", "note": "In HSE06 these two charges are never the lowest together. In charge 0 the atoms ended in different forms in HSE06 and r²SCAN, so part of their difference is one of structure. In HSE06's charge +1 the stack's own anions have bonded to each other (O131–O210), which takes two holes. A level that makes such a bond may be the stack's own, and the search reaches it beside only some defects. A cell of twice the area moves HSE06's energy of charge +1 by +0.15 eV, so the values aren't converged to better than that.", "HSE06": 1.04, "HISS": 1.52, "TASK": -0.01, "r²SCAN": 0.24}, {"member": "La in place of Hf, 0.8 Å into the amorphous HfO₂ from interface 1, amorphous InGaZn₄O₇ under amorphous HfO₂ (at Hf175, which was bonded to five O)", "note": "In HSE06 these two charges are never the lowest together. In charge −1 the atoms ended in different forms in HSE06 and r²SCAN, so part of their difference is one of structure. In HSE06's charge +1 the stack's own anions have bonded to each other (O210–O213), which takes two holes. A level that makes such a bond may be the stack's own, and the search reaches it beside only some defects.", "HSE06": 1.15, "HISS": 1.55, "TASK": 0.3, "r²SCAN": 0.44}, {"member": "Mg in place of Hf, 0.7 Å into the amorphous HfO₂ from interface 1, amorphous InGaZn₄O₇ under amorphous HfO₂ (at Hf175, which was bonded to five O)", "note": "In HSE06 these two charges are never the lowest together. In HSE06's charge +2 and 0 the stack's own anions have bonded to each other (O195–O243 and O210–O213), which takes two holes. A level that makes such a bond may be the stack's own, and the search reaches it beside only some defects. A cell of twice the area moves HSE06's energy of charge +2 by +0.15 eV and −2 by +0.32 eV, so the values aren't converged to better than that. In a cell of twice the area, charge −2 relaxed to other bonds, which is part of its change there.", "HSE06": 1.88, "HISS": 2.48, "TASK": 0.75, "r²SCAN": 0.76}, {"member": "Sc in place of Hf, 0.7 Å into the amorphous HfO₂ from interface 1, amorphous InGaZn₄O₇ under amorphous HfO₂ (at Hf175, which was bonded to five O)", "note": "In HSE06 these two charges are never the lowest together. In charge −1 the atoms ended in different forms in HSE06 and r²SCAN, so part of their difference is one of structure. In HSE06's charge +1 the stack's own anions have bonded to each other (O210–O213), which takes two holes. A level that makes such a bond may be the stack's own, and the search reaches it beside only some defects.", "HSE06": 1.44, "HISS": 1.96, "TASK": 0.51, "r²SCAN": 0.66}, {"member": "Y in place of Hf, 0.7 Å into the amorphous HfO₂ from interface 1, amorphous InGaZn₄O₇ under amorphous HfO₂ (at Hf175, which was bonded to five O)", "note": "In HSE06 these two charges are never the lowest together. In HSE06's charge +1 the stack's own anions have bonded to each other (O210–O213), which takes two holes. A level that makes such a bond may be the stack's own, and the search reaches it beside only some defects.", "HSE06": 1.59, "TASK": 0.64, "r²SCAN": 0.79}], "agreement": {"margin": 0.05, "TASK against HSE06": {"on_each_member's_sign": {"agree": 4, "disagree": 0, "too_close_to_tell": 1}, "on_each_pair's_order": {"agree": 10, "disagree": 0}, "mean_difference": -0.982, "mean_absolute_difference_as_percent_of_the_mean_size": 69.2, "mean_absolute_difference_in_changes_between_members_as_percent_of_their_mean_size": 32.1}, "r²SCAN against HSE06": {"on_each_member's_sign": {"agree": 5, "disagree": 0}, "on_each_pair's_order": {"agree": 9, "disagree": 0, "too_close_to_tell": 1}, "mean_difference": -0.842, "mean_absolute_difference_as_percent_of_the_mean_size": 59.3, "mean_absolute_difference_in_changes_between_members_as_percent_of_their_mean_size": 39.6}, "HISS against HSE06": {"on_each_member's_sign": {"agree": 4, "disagree": 0}, "on_each_pair's_order": {"agree": 5, "disagree": 0, "too_close_to_tell": 1}, "mean_difference": 0.5, "mean_absolute_difference_as_percent_of_the_mean_size": 36.3, "mean_absolute_difference_in_changes_between_members_as_percent_of_their_mean_size": 22.8}}}, {"quantity": "the formation energy of charge +1, in eV, with atoms exchanged with their elements and the Fermi level at the valence edge of amorphous InGaZn₄O₇", "methods_and_checks": ["Plane-wave PAW DFT, with waves that fade out about a cutoff of 510 eV and end at 561, the one k-point (¼, ¼, ¼) and 0.01 eV of Gaussian smearing. The meta-GGA r²SCAN and the screened hybrid HSE06 each relaxed all the atoms, at a fixed lattice. Each cell is a periodic stack of 200 to 350 atoms or so, and a charge's images are corrected for in a model of layered dielectrics. Each charge has the lowest form that a search found near that site with the charge kept at the defect. Where a level lies outside the stack's gap, one of its charges is only metastable, and may lie several eV over a form that gives its carrier to the bands. A layer's band edges are calculated apart, in the same functional on a k-mesh, and lined up by the potential at its inner atoms. They are the bulk material's, and lack a thin layer's confinement, though a monolayer's are those of the lone sheet. A crystal's have r²SCAN's shift from spin–orbit coupling, which nothing else has, and a glass's lie in the tails of its bands. Against 10 measured levels of dangling bonds at Si and SiC under SiO₂, HSE06 was 0.58 eV off on average (28% of the gap). That failed our check, as it did no better between like cases than predicting no change. On Si its +1/0 levels were on average 0.31 eV too low (28%), and its 0/−1 levels 0.13 eV too high (12%). On SiC those of a C adatom over a second-layer C, which may not be the measured centre, were 2.01 eV too high (62%). Against 46 measured levels of main-group defects in bulk crystals, placed in the middle of such stacks' channels, HSE06 gave a value for 43, and was 0.13 eV off on average (7% of the gap). That missed our marks, but beat predicting no change between like cases. Against 24 measured levels of transition metals placed likewise, HSE06 was 0.18 eV off on average (13% of the gap). That passed our check. Against 9 measured levels in insulators, which are less surely assigned, HSE06 gave a value for 7, and was 0.54 eV off on average (8% of the insulator's calculated gap), mostly too low. That missed our marks, but beat predicting no change between like cases. Against 36 measured valence offsets at insulators, HSE06 was 0.73 eV off on average (36% of their size), mostly too low. That missed our marks, but beat predicting no change between like cases. HSE06's isotropic hyperfine couplings were a median of 22% from 9 measured ones. That missed our marks, but beat predicting no change between like cases."], "members": [{"member": "Al in place of Hf, 1.0 Å into the amorphous HfO₂ from interface 1, amorphous InGaZn₄O₇ under amorphous HfO₂ (at Hf175, which was bonded to five O)", "note": "In charge 0 the atoms ended in different forms in HSE06 and r²SCAN, so part of their difference is one of structure. In HSE06's charge +1 the stack's own anions have bonded to each other (O131–O210), which takes two holes. A level that makes such a bond may be the stack's own, and the search reaches it beside only some defects. A cell of twice the area moves HSE06's energy of charge +1 by +0.15 eV, so the values aren't converged to better than that.", "HSE06": 1.78, "HISS": 1.44, "r²SCAN": 2.87}, {"member": "C in place of Hf, 1.2 Å into the amorphous HfO₂ from interface 1, amorphous InGaZn₄O₇ under amorphous HfO₂ (at Hf175, which was bonded to five O)", "note": "In HSE06 these atoms have left their sites in the clean stack, by up to 3.1 Å: in charge +2 and +1, O210. The energies and levels of such a charge include that rearrangement. In HSE06's charge +2 the stack's own anions have bonded to each other (O210–O213), which takes two holes. A level that makes such a bond may be the stack's own, and the search reaches it beside only some defects.", "HSE06": 5.72, "HISS": 5.69, "r²SCAN": 7.05}, {"member": "La in place of Hf, 0.8 Å into the amorphous HfO₂ from interface 1, amorphous InGaZn₄O₇ under amorphous HfO₂ (at Hf175, which was bonded to five O)", "note": "In charge −1 the atoms ended in different forms in HSE06 and r²SCAN, so part of their difference is one of structure. In HSE06's charge +1 the stack's own anions have bonded to each other (O210–O213), which takes two holes. A level that makes such a bond may be the stack's own, and the search reaches it beside only some defects.", "HSE06": 0.84, "HISS": 0.42, "r²SCAN": 1.79}, {"member": "Mg in place of Hf, 0.7 Å into the amorphous HfO₂ from interface 1, amorphous InGaZn₄O₇ under amorphous HfO₂ (at Hf175, which was bonded to five O)", "note": "In HSE06's charge +2 and 0 the stack's own anions have bonded to each other (O195–O243 and O210–O213), which takes two holes. A level that makes such a bond may be the stack's own, and the search reaches it beside only some defects. A cell of twice the area moves HSE06's energy of charge +2 by +0.15 eV and −2 by +0.32 eV, so the values aren't converged to better than that. In a cell of twice the area, charge −2 relaxed to other bonds, which is part of its change there.", "HSE06": 4.52, "HISS": 4.36, "r²SCAN": 5.43}, {"member": "Nb in place of Hf, 0.8 Å into the amorphous HfO₂ from interface 1, amorphous InGaZn₄O₇ under amorphous HfO₂ (at Hf175, which was bonded to five O)", "note": "In HSE06 these atoms have left their sites in the clean stack, by up to 1.9 Å: in charge +1, O70, O115 and O139. The energies and levels of such a charge include that rearrangement. In HSE06's charge +1 the stack has rebonded well beyond the defect, and an atom over 5 Å away has moved by over 1 Å. Its energy and levels include that rearrangement.", "HSE06": -1.26, "HISS": -1.84}, {"member": "Sc in place of Hf, 0.7 Å into the amorphous HfO₂ from interface 1, amorphous InGaZn₄O₇ under amorphous HfO₂ (at Hf175, which was bonded to five O)", "note": "In charge −1 the atoms ended in different forms in HSE06 and r²SCAN, so part of their difference is one of structure. In HSE06's charge +1 the stack's own anions have bonded to each other (O210–O213), which takes two holes. A level that makes such a bond may be the stack's own, and the search reaches it beside only some defects.", "HSE06": 0.26, "HISS": -0.19, "r²SCAN": 1.41}, {"member": "Ta in place of Hf, 0.8 Å into the amorphous HfO₂ from interface 1, amorphous InGaZn₄O₇ under amorphous HfO₂ (at Hf175, which was bonded to five O)", "note": "In HSE06 these atoms have left their sites in the clean stack, by up to 1.9 Å: in charge +1, O70, O115 and O139. The energies and levels of such a charge include that rearrangement. In HSE06's charge +1 the stack has rebonded well beyond the defect, and an atom over 5 Å away has moved by over 1 Å. Its energy and levels include that rearrangement.", "HSE06": -1.94, "HISS": -2.51}, {"member": "W in place of Hf, 0.6 Å into the amorphous HfO₂ from interface 1, amorphous InGaZn₄O₇ under amorphous HfO₂ (at Hf175, which was bonded to five O)", "HSE06": 1.91, "HISS": 1.48}, {"member": "Y in place of Hf, 0.7 Å into the amorphous HfO₂ from interface 1, amorphous InGaZn₄O₇ under amorphous HfO₂ (at Hf175, which was bonded to five O)", "note": "In HSE06's charge +1 the stack's own anions have bonded to each other (O210–O213), which takes two holes. A level that makes such a bond may be the stack's own, and the search reaches it beside only some defects.", "HSE06": 0.28, "HISS": -0.19, "r²SCAN": 1.3}]}, {"quantity": "the formation energy of charge 0, in eV, with atoms exchanged with their elements", "methods_and_checks": ["Plane-wave PAW DFT, with waves that fade out about a cutoff of 510 eV and end at 561, the one k-point (¼, ¼, ¼) and 0.01 eV of Gaussian smearing. The meta-GGA r²SCAN and the screened hybrid HSE06 each relaxed all the atoms, at a fixed lattice. Each cell is a periodic stack of 200 to 350 atoms or so, and a charge's images are corrected for in a model of layered dielectrics. Each charge has the lowest form that a search found near that site with the charge kept at the defect. Where a level lies outside the stack's gap, one of its charges is only metastable, and may lie several eV over a form that gives its carrier to the bands. A layer's band edges are calculated apart, in the same functional on a k-mesh, and lined up by the potential at its inner atoms. They are the bulk material's, and lack a thin layer's confinement, though a monolayer's are those of the lone sheet. A crystal's have r²SCAN's shift from spin–orbit coupling, which nothing else has, and a glass's lie in the tails of its bands. Against 10 measured levels of dangling bonds at Si and SiC under SiO₂, HSE06 was 0.58 eV off on average (28% of the gap). That failed our check, as it did no better between like cases than predicting no change. On Si its +1/0 levels were on average 0.31 eV too low (28%), and its 0/−1 levels 0.13 eV too high (12%). On SiC those of a C adatom over a second-layer C, which may not be the measured centre, were 2.01 eV too high (62%). Against 46 measured levels of main-group defects in bulk crystals, placed in the middle of such stacks' channels, HSE06 gave a value for 43, and was 0.13 eV off on average (7% of the gap). That missed our marks, but beat predicting no change between like cases. Against 24 measured levels of transition metals placed likewise, HSE06 was 0.18 eV off on average (13% of the gap). That passed our check. Against 9 measured levels in insulators, which are less surely assigned, HSE06 gave a value for 7, and was 0.54 eV off on average (8% of the insulator's calculated gap), mostly too low. That missed our marks, but beat predicting no change between like cases. Against 36 measured valence offsets at insulators, HSE06 was 0.73 eV off on average (36% of their size), mostly too low. That missed our marks, but beat predicting no change between like cases. HSE06's isotropic hyperfine couplings were a median of 22% from 9 measured ones. That missed our marks, but beat predicting no change between like cases."], "members": [{"member": "Al in place of Hf, 1.0 Å into the amorphous HfO₂ from interface 1, amorphous InGaZn₄O₇ under amorphous HfO₂ (at Hf175, which was bonded to five O)", "note": "In charge 0 the atoms ended in different forms in HSE06 and r²SCAN, so part of their difference is one of structure. In HSE06's charge +1 the stack's own anions have bonded to each other (O131–O210), which takes two holes. A level that makes such a bond may be the stack's own, and the search reaches it beside only some defects. A cell of twice the area moves HSE06's energy of charge +1 by +0.15 eV, so the values aren't converged to better than that.", "HSE06": 3.56, "HISS": 3.75, "r²SCAN": 3.49}, {"member": "C in place of Hf, 1.2 Å into the amorphous HfO₂ from interface 1, amorphous InGaZn₄O₇ under amorphous HfO₂ (at Hf175, which was bonded to five O)", "note": "In HSE06 these atoms have left their sites in the clean stack, by up to 3.1 Å: in charge +2 and +1, O210. The energies and levels of such a charge include that rearrangement. In HSE06's charge +2 the stack's own anions have bonded to each other (O210–O213), which takes two holes. A level that makes such a bond may be the stack's own, and the search reaches it beside only some defects.", "HSE06": 6.68, "HISS": 7.15, "r²SCAN": 7.18}, {"member": "Ge in place of Hf, 1.1 Å into the amorphous HfO₂ from interface 1, amorphous InGaZn₄O₇ under amorphous HfO₂ (at Hf175, which was bonded to five O)", "note": "In HSE06 these atoms have left their sites in the clean stack, by up to 1.6 Å: in charge +2 and 0, O210. The energies and levels of such a charge include that rearrangement. In charge +2 and 0 the atoms ended in different forms in HSE06 and r²SCAN, so part of their difference is one of structure. In HSE06's charge +2 the stack's own anions have bonded to each other (O195–O196), which takes two holes. A level that makes such a bond may be the stack's own, and the search reaches it beside only some defects.", "HSE06": 5.15, "HISS": 5.36, "r²SCAN": 5.33}, {"member": "La in place of Hf, 0.8 Å into the amorphous HfO₂ from interface 1, amorphous InGaZn₄O₇ under amorphous HfO₂ (at Hf175, which was bonded to five O)", "note": "In charge −1 the atoms ended in different forms in HSE06 and r²SCAN, so part of their difference is one of structure. In HSE06's charge +1 the stack's own anions have bonded to each other (O210–O213), which takes two holes. A level that makes such a bond may be the stack's own, and the search reaches it beside only some defects.", "HSE06": 3.22, "HISS": 3.43, "r²SCAN": 2.96}, {"member": "Mg in place of Hf, 0.7 Å into the amorphous HfO₂ from interface 1, amorphous InGaZn₄O₇ under amorphous HfO₂ (at Hf175, which was bonded to five O)", "note": "In HSE06's charge +2 and 0 the stack's own anions have bonded to each other (O195–O243 and O210–O213), which takes two holes. A level that makes such a bond may be the stack's own, and the search reaches it beside only some defects. A cell of twice the area moves HSE06's energy of charge +2 by +0.15 eV and −2 by +0.32 eV, so the values aren't converged to better than that. In a cell of twice the area, charge −2 relaxed to other bonds, which is part of its change there.", "HSE06": 5.75, "HISS": 6.05, "r²SCAN": 5.87}, {"member": "Sc in place of Hf, 0.7 Å into the amorphous HfO₂ from interface 1, amorphous InGaZn₄O₇ under amorphous HfO₂ (at Hf175, which was bonded to five O)", "note": "In charge −1 the atoms ended in different forms in HSE06 and r²SCAN, so part of their difference is one of structure. In HSE06's charge +1 the stack's own anions have bonded to each other (O210–O213), which takes two holes. A level that makes such a bond may be the stack's own, and the search reaches it beside only some defects.", "HSE06": 1.88, "HISS": 1.96, "r²SCAN": 1.9}, {"member": "Si in place of Hf, 1.2 Å into the amorphous HfO₂ from interface 1, amorphous InGaZn₄O₇ under amorphous HfO₂ (at Hf175, which was bonded to five O)", "note": "In HSE06 these atoms have left their sites in the clean stack, by up to 1.7 Å: in charge 0, O210. The energies and levels of such a charge include that rearrangement. In charge 0 the atoms ended in different forms in HSE06 and r²SCAN, so part of their difference is one of structure.", "HSE06": 1.7, "HISS": 1.74, "r²SCAN": 1.88}, {"member": "Ti in place of Hf, 0.7 Å into the amorphous HfO₂ from interface 1, amorphous InGaZn₄O₇ under amorphous HfO₂ (at Hf175, which was bonded to five O)", "HSE06": 0.72, "HISS": 0.78, "r²SCAN": 0.87}, {"member": "Y in place of Hf, 0.7 Å into the amorphous HfO₂ from interface 1, amorphous InGaZn₄O₇ under amorphous HfO₂ (at Hf175, which was bonded to five O)", "note": "In HSE06's charge +1 the stack's own anions have bonded to each other (O210–O213), which takes two holes. A level that makes such a bond may be the stack's own, and the search reaches it beside only some defects.", "HSE06": 2.0, "r²SCAN": 1.91}], "agreement": {"margin": 0.05, "all methods": {"on_each_member's_sign": {"agree": 9, "disagree": 0}, "on_each_pair's_order": {"agree": 33, "disagree": 0, "too_close_to_tell": 3}}, "r²SCAN against HSE06": {"on_each_member's_sign": {"agree": 9, "disagree": 0}, "on_each_pair's_order": {"agree": 33, "disagree": 0, "too_close_to_tell": 3}, "mean_difference": 0.0811, "mean_absolute_difference_as_percent_of_the_mean_size": 5.1, "mean_absolute_difference_in_changes_between_members_as_percent_of_their_mean_size": 10.2}, "HISS against HSE06": {"on_each_member's_sign": {"agree": 8, "disagree": 0}, "on_each_pair's_order": {"agree": 28, "disagree": 0}, "mean_difference": 0.195, "mean_absolute_difference_as_percent_of_the_mean_size": 5.4, "mean_absolute_difference_in_changes_between_members_as_percent_of_their_mean_size": 6.4}}}, {"quantity": "the formation energy of charge −1, in eV, with atoms exchanged with their elements and the Fermi level at the valence edge of amorphous InGaZn₄O₇", "methods_and_checks": ["Plane-wave PAW DFT, with waves that fade out about a cutoff of 510 eV and end at 561, the one k-point (¼, ¼, ¼) and 0.01 eV of Gaussian smearing. The meta-GGA r²SCAN and the screened hybrid HSE06 each relaxed all the atoms, at a fixed lattice. Each cell is a periodic stack of 200 to 350 atoms or so, and a charge's images are corrected for in a model of layered dielectrics. Each charge has the lowest form that a search found near that site with the charge kept at the defect. Where a level lies outside the stack's gap, one of its charges is only metastable, and may lie several eV over a form that gives its carrier to the bands. A layer's band edges are calculated apart, in the same functional on a k-mesh, and lined up by the potential at its inner atoms. They are the bulk material's, and lack a thin layer's confinement, though a monolayer's are those of the lone sheet. A crystal's have r²SCAN's shift from spin–orbit coupling, which nothing else has, and a glass's lie in the tails of its bands. Against 10 measured levels of dangling bonds at Si and SiC under SiO₂, HSE06 was 0.58 eV off on average (28% of the gap). That failed our check, as it did no better between like cases than predicting no change. On Si its +1/0 levels were on average 0.31 eV too low (28%), and its 0/−1 levels 0.13 eV too high (12%). On SiC those of a C adatom over a second-layer C, which may not be the measured centre, were 2.01 eV too high (62%). Against 46 measured levels of main-group defects in bulk crystals, placed in the middle of such stacks' channels, HSE06 gave a value for 43, and was 0.13 eV off on average (7% of the gap). That missed our marks, but beat predicting no change between like cases. Against 24 measured levels of transition metals placed likewise, HSE06 was 0.18 eV off on average (13% of the gap). That passed our check. Against 9 measured levels in insulators, which are less surely assigned, HSE06 gave a value for 7, and was 0.54 eV off on average (8% of the insulator's calculated gap), mostly too low. That missed our marks, but beat predicting no change between like cases. Against 36 measured valence offsets at insulators, HSE06 was 0.73 eV off on average (36% of their size), mostly too low. That missed our marks, but beat predicting no change between like cases. HSE06's isotropic hyperfine couplings were a median of 22% from 9 measured ones. That missed our marks, but beat predicting no change between like cases."], "members": [{"member": "Al in place of Hf, 1.0 Å into the amorphous HfO₂ from interface 1, amorphous InGaZn₄O₇ under amorphous HfO₂ (at Hf175, which was bonded to five O)", "note": "In charge 0 the atoms ended in different forms in HSE06 and r²SCAN, so part of their difference is one of structure. In HSE06's charge +1 the stack's own anions have bonded to each other (O131–O210), which takes two holes. A level that makes such a bond may be the stack's own, and the search reaches it beside only some defects. A cell of twice the area moves HSE06's energy of charge +1 by +0.15 eV, so the values aren't converged to better than that.", "HSE06": 4.6, "HISS": 5.27, "r²SCAN": 3.73}, {"member": "La in place of Hf, 0.8 Å into the amorphous HfO₂ from interface 1, amorphous InGaZn₄O₇ under amorphous HfO₂ (at Hf175, which was bonded to five O)", "note": "In charge −1 the atoms ended in different forms in HSE06 and r²SCAN, so part of their difference is one of structure. In HSE06's charge +1 the stack's own anions have bonded to each other (O210–O213), which takes two holes. A level that makes such a bond may be the stack's own, and the search reaches it beside only some defects.", "HSE06": 4.37, "HISS": 4.99, "r²SCAN": 3.4}, {"member": "Mg in place of Hf, 0.7 Å into the amorphous HfO₂ from interface 1, amorphous InGaZn₄O₇ under amorphous HfO₂ (at Hf175, which was bonded to five O)", "note": "In HSE06's charge +2 and 0 the stack's own anions have bonded to each other (O195–O243 and O210–O213), which takes two holes. A level that makes such a bond may be the stack's own, and the search reaches it beside only some defects. A cell of twice the area moves HSE06's energy of charge +2 by +0.15 eV and −2 by +0.32 eV, so the values aren't converged to better than that. In a cell of twice the area, charge −2 relaxed to other bonds, which is part of its change there.", "HSE06": 7.63, "HISS": 8.53, "r²SCAN": 6.64}, {"member": "Sc in place of Hf, 0.7 Å into the amorphous HfO₂ from interface 1, amorphous InGaZn₄O₇ under amorphous HfO₂ (at Hf175, which was bonded to five O)", "note": "In charge −1 the atoms ended in different forms in HSE06 and r²SCAN, so part of their difference is one of structure. In HSE06's charge +1 the stack's own anions have bonded to each other (O210–O213), which takes two holes. A level that makes such a bond may be the stack's own, and the search reaches it beside only some defects.", "HSE06": 3.31, "HISS": 3.91, "r²SCAN": 2.57}, {"member": "Y in place of Hf, 0.7 Å into the amorphous HfO₂ from interface 1, amorphous InGaZn₄O₇ under amorphous HfO₂ (at Hf175, which was bonded to five O)", "note": "In HSE06's charge +1 the stack's own anions have bonded to each other (O210–O213), which takes two holes. A level that makes such a bond may be the stack's own, and the search reaches it beside only some defects.", "HSE06": 3.59, "HISS": 4.15, "r²SCAN": 2.7}], "agreement": {"margin": 0.05, "all methods": {"on_each_member's_sign": {"agree": 5, "disagree": 0}, "on_each_pair's_order": {"agree": 10, "disagree": 0}}, "HISS against HSE06": {"on_each_member's_sign": {"agree": 5, "disagree": 0}, "on_each_pair's_order": {"agree": 10, "disagree": 0}, "mean_difference": 0.67, "mean_absolute_difference_as_percent_of_the_mean_size": 14.3, "mean_absolute_difference_in_changes_between_members_as_percent_of_their_mean_size": 7.8}, "r²SCAN against HSE06": {"on_each_member's_sign": {"agree": 5, "disagree": 0}, "on_each_pair's_order": {"agree": 10, "disagree": 0}, "mean_difference": -0.892, "mean_absolute_difference_as_percent_of_the_mean_size": 19.0, "mean_absolute_difference_in_changes_between_members_as_percent_of_their_mean_size": 6.2}}}, {"quantity": "the level +2/+1, in eV over the valence edge of amorphous InGaZn₄O₇", "methods_and_checks": ["Plane-wave PAW DFT, with waves that fade out about a cutoff of 510 eV and end at 561, the one k-point (¼, ¼, ¼) and 0.01 eV of Gaussian smearing. The meta-GGA r²SCAN and the screened hybrid HSE06 each relaxed all the atoms, at a fixed lattice. Each cell is a periodic stack of 200 to 350 atoms or so, and a charge's images are corrected for in a model of layered dielectrics. Each charge has the lowest form that a search found near that site with the charge kept at the defect. Where a level lies outside the stack's gap, one of its charges is only metastable, and may lie several eV over a form that gives its carrier to the bands. A layer's band edges are calculated apart, in the same functional on a k-mesh, and lined up by the potential at its inner atoms. They are the bulk material's, and lack a thin layer's confinement, though a monolayer's are those of the lone sheet. A crystal's have r²SCAN's shift from spin–orbit coupling, which nothing else has, and a glass's lie in the tails of its bands. Against 10 measured levels of dangling bonds at Si and SiC under SiO₂, HSE06 was 0.58 eV off on average (28% of the gap). That failed our check, as it did no better between like cases than predicting no change. On Si its +1/0 levels were on average 0.31 eV too low (28%), and its 0/−1 levels 0.13 eV too high (12%). On SiC those of a C adatom over a second-layer C, which may not be the measured centre, were 2.01 eV too high (62%). Against 46 measured levels of main-group defects in bulk crystals, placed in the middle of such stacks' channels, HSE06 gave a value for 43, and was 0.13 eV off on average (7% of the gap). That missed our marks, but beat predicting no change between like cases. Against 24 measured levels of transition metals placed likewise, HSE06 was 0.18 eV off on average (13% of the gap). That passed our check. Against 9 measured levels in insulators, which are less surely assigned, HSE06 gave a value for 7, and was 0.54 eV off on average (8% of the insulator's calculated gap), mostly too low. That missed our marks, but beat predicting no change between like cases. Against 36 measured valence offsets at insulators, HSE06 was 0.73 eV off on average (36% of their size), mostly too low. That missed our marks, but beat predicting no change between like cases. HSE06's isotropic hyperfine couplings were a median of 22% from 9 measured ones. That missed our marks, but beat predicting no change between like cases."], "members": [{"member": "C in place of Hf, 1.2 Å into the amorphous HfO₂ from interface 1, amorphous InGaZn₄O₇ under amorphous HfO₂ (at Hf175, which was bonded to five O)", "note": "In HSE06 these two charges are never the lowest together. In HSE06 these atoms have left their sites in the clean stack, by up to 3.1 Å: in charge +2 and +1, O210. The energies and levels of such a charge include that rearrangement. In HSE06's charge +2 the stack's own anions have bonded to each other (O210–O213), which takes two holes. A level that makes such a bond may be the stack's own, and the search reaches it beside only some defects.", "HSE06": 2.29, "HISS": 2.75, "TASK": 1.27, "r²SCAN": 1.2}, {"member": "Mg in place of Hf, 0.7 Å into the amorphous HfO₂ from interface 1, amorphous InGaZn₄O₇ under amorphous HfO₂ (at Hf175, which was bonded to five O)", "note": "In HSE06 these two charges are never the lowest together. In HSE06's charge +2 and 0 the stack's own anions have bonded to each other (O195–O243 and O210–O213), which takes two holes. A level that makes such a bond may be the stack's own, and the search reaches it beside only some defects. A cell of twice the area moves HSE06's energy of charge +2 by +0.15 eV and −2 by +0.32 eV, so the values aren't converged to better than that. In a cell of twice the area, charge −2 relaxed to other bonds, which is part of its change there.", "HSE06": 1.76, "HISS": 2.36, "TASK": 0.54, "r²SCAN": 0.61}, {"member": "W in place of Hf, 0.6 Å into the amorphous HfO₂ from interface 1, amorphous InGaZn₄O₇ under amorphous HfO₂ (at Hf175, which was bonded to five O)", "HSE06": 2.92, "HISS": 3.25, "TASK": 2.37}], "agreement": {"margin": 0.05, "HISS against HSE06": {"on_each_member's_sign": {"agree": 3, "disagree": 0}, "on_each_pair's_order": {"agree": 3, "disagree": 0}, "mean_difference": 0.463, "mean_absolute_difference_as_percent_of_the_mean_size": 19.9, "mean_absolute_difference_in_changes_between_members_as_percent_of_their_mean_size": 23.3}, "TASK against HSE06": {"on_each_member's_sign": {"agree": 3, "disagree": 0}, "on_each_pair's_order": {"agree": 3, "disagree": 0}, "mean_difference": -0.93, "mean_absolute_difference_as_percent_of_the_mean_size": 40.0, "mean_absolute_difference_in_changes_between_members_as_percent_of_their_mean_size": 57.8}, "r²SCAN against HSE06": {"on_each_member's_sign": {"agree": 2, "disagree": 0}, "on_each_pair's_order": {"agree": 1, "disagree": 0}, "mean_difference": -1.12, "mean_absolute_difference_as_percent_of_the_mean_size": 55.3, "mean_absolute_difference_in_changes_between_members_as_percent_of_their_mean_size": 11.3}}}, {"quantity": "the level +2/0, in eV over the valence edge of amorphous InGaZn₄O₇", "methods_and_checks": ["Plane-wave PAW DFT, with waves that fade out about a cutoff of 510 eV and end at 561, the one k-point (¼, ¼, ¼) and 0.01 eV of Gaussian smearing. The meta-GGA r²SCAN and the screened hybrid HSE06 each relaxed all the atoms, at a fixed lattice. Each cell is a periodic stack of 200 to 350 atoms or so, and a charge's images are corrected for in a model of layered dielectrics. Each charge has the lowest form that a search found near that site with the charge kept at the defect. Where a level lies outside the stack's gap, one of its charges is only metastable, and may lie several eV over a form that gives its carrier to the bands. A layer's band edges are calculated apart, in the same functional on a k-mesh, and lined up by the potential at its inner atoms. They are the bulk material's, and lack a thin layer's confinement, though a monolayer's are those of the lone sheet. A crystal's have r²SCAN's shift from spin–orbit coupling, which nothing else has, and a glass's lie in the tails of its bands. Against 10 measured levels of dangling bonds at Si and SiC under SiO₂, HSE06 was 0.58 eV off on average (28% of the gap). That failed our check, as it did no better between like cases than predicting no change. On Si its +1/0 levels were on average 0.31 eV too low (28%), and its 0/−1 levels 0.13 eV too high (12%). On SiC those of a C adatom over a second-layer C, which may not be the measured centre, were 2.01 eV too high (62%). Against 46 measured levels of main-group defects in bulk crystals, placed in the middle of such stacks' channels, HSE06 gave a value for 43, and was 0.13 eV off on average (7% of the gap). That missed our marks, but beat predicting no change between like cases. Against 24 measured levels of transition metals placed likewise, HSE06 was 0.18 eV off on average (13% of the gap). That passed our check. Against 9 measured levels in insulators, which are less surely assigned, HSE06 gave a value for 7, and was 0.54 eV off on average (8% of the insulator's calculated gap), mostly too low. That missed our marks, but beat predicting no change between like cases. Against 36 measured valence offsets at insulators, HSE06 was 0.73 eV off on average (36% of their size), mostly too low. That missed our marks, but beat predicting no change between like cases. HSE06's isotropic hyperfine couplings were a median of 22% from 9 measured ones. That missed our marks, but beat predicting no change between like cases."], "members": [{"member": "C in place of Hf, 1.2 Å into the amorphous HfO₂ from interface 1, amorphous InGaZn₄O₇ under amorphous HfO₂ (at Hf175, which was bonded to five O)", "note": "In HSE06 these atoms have left their sites in the clean stack, by up to 3.1 Å: in charge +2 and +1, O210. The energies and levels of such a charge include that rearrangement. In HSE06's charge +2 the stack's own anions have bonded to each other (O210–O213), which takes two holes. A level that makes such a bond may be the stack's own, and the search reaches it beside only some defects.", "HSE06": 1.62, "HISS": 2.11, "TASK": 0.5, "r²SCAN": 0.66}, {"member": "Ge in place of Hf, 1.1 Å into the amorphous HfO₂ from interface 1, amorphous InGaZn₄O₇ under amorphous HfO₂ (at Hf175, which was bonded to five O)", "note": "In HSE06 these atoms have left their sites in the clean stack, by up to 1.6 Å: in charge +2 and 0, O210. The energies and levels of such a charge include that rearrangement. In charge +2 and 0 the atoms ended in different forms in HSE06 and r²SCAN, so part of their difference is one of structure. In HSE06's charge +2 the stack's own anions have bonded to each other (O195–O196), which takes two holes. A level that makes such a bond may be the stack's own, and the search reaches it beside only some defects.", "HSE06": 1.19, "HISS": 1.67, "TASK": 0.04, "r²SCAN": 0.21}, {"member": "Mg in place of Hf, 0.7 Å into the amorphous HfO₂ from interface 1, amorphous InGaZn₄O₇ under amorphous HfO₂ (at Hf175, which was bonded to five O)", "note": "In HSE06's charge +2 and 0 the stack's own anions have bonded to each other (O195–O243 and O210–O213), which takes two holes. A level that makes such a bond may be the stack's own, and the search reaches it beside only some defects. A cell of twice the area moves HSE06's energy of charge +2 by +0.15 eV and −2 by +0.32 eV, so the values aren't converged to better than that. In a cell of twice the area, charge −2 relaxed to other bonds, which is part of its change there.", "HSE06": 1.5, "HISS": 2.02, "TASK": 0.33, "r²SCAN": 0.53}], "agreement": {"margin": 0.05, "HISS against HSE06": {"on_each_member's_sign": {"agree": 3, "disagree": 0}, "on_each_pair's_order": {"agree": 3, "disagree": 0}, "mean_difference": 0.497, "mean_absolute_difference_as_percent_of_the_mean_size": 34.6, "mean_absolute_difference_in_changes_between_members_as_percent_of_their_mean_size": 9.3}, "TASK against HSE06": {"on_each_member's_sign": {"agree": 2, "disagree": 0, "too_close_to_tell": 1}, "on_each_pair's_order": {"agree": 3, "disagree": 0}, "mean_difference": -1.15, "mean_absolute_difference_as_percent_of_the_mean_size": 79.8, "mean_absolute_difference_in_changes_between_members_as_percent_of_their_mean_size": 11.6}, "r²SCAN against HSE06": {"on_each_member's_sign": {"agree": 3, "disagree": 0}, "on_each_pair's_order": {"agree": 3, "disagree": 0}, "mean_difference": -0.97, "mean_absolute_difference_as_percent_of_the_mean_size": 67.5, "mean_absolute_difference_in_changes_between_members_as_percent_of_their_mean_size": 4.7}}}, {"quantity": "the formation energy of charge +2, in eV, with atoms exchanged with their elements and the Fermi level at the valence edge of amorphous InGaZn₄O₇", "methods_and_checks": ["Plane-wave PAW DFT, with waves that fade out about a cutoff of 510 eV and end at 561, the one k-point (¼, ¼, ¼) and 0.01 eV of Gaussian smearing. The meta-GGA r²SCAN and the screened hybrid HSE06 each relaxed all the atoms, at a fixed lattice. Each cell is a periodic stack of 200 to 350 atoms or so, and a charge's images are corrected for in a model of layered dielectrics. Each charge has the lowest form that a search found near that site with the charge kept at the defect. Where a level lies outside the stack's gap, one of its charges is only metastable, and may lie several eV over a form that gives its carrier to the bands. A layer's band edges are calculated apart, in the same functional on a k-mesh, and lined up by the potential at its inner atoms. They are the bulk material's, and lack a thin layer's confinement, though a monolayer's are those of the lone sheet. A crystal's have r²SCAN's shift from spin–orbit coupling, which nothing else has, and a glass's lie in the tails of its bands. Against 10 measured levels of dangling bonds at Si and SiC under SiO₂, HSE06 was 0.58 eV off on average (28% of the gap). That failed our check, as it did no better between like cases than predicting no change. On Si its +1/0 levels were on average 0.31 eV too low (28%), and its 0/−1 levels 0.13 eV too high (12%). On SiC those of a C adatom over a second-layer C, which may not be the measured centre, were 2.01 eV too high (62%). Against 46 measured levels of main-group defects in bulk crystals, placed in the middle of such stacks' channels, HSE06 gave a value for 43, and was 0.13 eV off on average (7% of the gap). That missed our marks, but beat predicting no change between like cases. Against 24 measured levels of transition metals placed likewise, HSE06 was 0.18 eV off on average (13% of the gap). That passed our check. Against 9 measured levels in insulators, which are less surely assigned, HSE06 gave a value for 7, and was 0.54 eV off on average (8% of the insulator's calculated gap), mostly too low. That missed our marks, but beat predicting no change between like cases. Against 36 measured valence offsets at insulators, HSE06 was 0.73 eV off on average (36% of their size), mostly too low. That missed our marks, but beat predicting no change between like cases. HSE06's isotropic hyperfine couplings were a median of 22% from 9 measured ones. That missed our marks, but beat predicting no change between like cases."], "members": [{"member": "C in place of Hf, 1.2 Å into the amorphous HfO₂ from interface 1, amorphous InGaZn₄O₇ under amorphous HfO₂ (at Hf175, which was bonded to five O)", "note": "In HSE06 these atoms have left their sites in the clean stack, by up to 3.1 Å: in charge +2 and +1, O210. The energies and levels of such a charge include that rearrangement. In HSE06's charge +2 the stack's own anions have bonded to each other (O210–O213), which takes two holes. A level that makes such a bond may be the stack's own, and the search reaches it beside only some defects.", "HSE06": 3.44, "HISS": 2.93, "r²SCAN": 5.86}, {"member": "Ge in place of Hf, 1.1 Å into the amorphous HfO₂ from interface 1, amorphous InGaZn₄O₇ under amorphous HfO₂ (at Hf175, which was bonded to five O)", "note": "In HSE06 these atoms have left their sites in the clean stack, by up to 1.6 Å: in charge +2 and 0, O210. The energies and levels of such a charge include that rearrangement. In charge +2 and 0 the atoms ended in different forms in HSE06 and r²SCAN, so part of their difference is one of structure. In HSE06's charge +2 the stack's own anions have bonded to each other (O195–O196), which takes two holes. A level that makes such a bond may be the stack's own, and the search reaches it beside only some defects.", "HSE06": 2.76, "HISS": 2.01, "r²SCAN": 4.91}, {"member": "Mg in place of Hf, 0.7 Å into the amorphous HfO₂ from interface 1, amorphous InGaZn₄O₇ under amorphous HfO₂ (at Hf175, which was bonded to five O)", "note": "In HSE06's charge +2 and 0 the stack's own anions have bonded to each other (O195–O243 and O210–O213), which takes two holes. A level that makes such a bond may be the stack's own, and the search reaches it beside only some defects. A cell of twice the area moves HSE06's energy of charge +2 by +0.15 eV and −2 by +0.32 eV, so the values aren't converged to better than that. In a cell of twice the area, charge −2 relaxed to other bonds, which is part of its change there.", "HSE06": 2.76, "HISS": 2.0, "r²SCAN": 4.82}, {"member": "W in place of Hf, 0.6 Å into the amorphous HfO₂ from interface 1, amorphous InGaZn₄O₇ under amorphous HfO₂ (at Hf175, which was bonded to five O)", "HSE06": -1.01, "HISS": -1.77, "r²SCAN": 0.62}], "agreement": {"margin": 0.05, "all methods": {"on_each_member's_sign": {"agree": 3, "disagree": 1}, "on_each_pair's_order": {"agree": 5, "disagree": 0, "too_close_to_tell": 1}}, "HISS against HSE06": {"on_each_member's_sign": {"agree": 4, "disagree": 0}, "on_each_pair's_order": {"agree": 5, "disagree": 0, "too_close_to_tell": 1}, "mean_difference": -0.695, "mean_absolute_difference_as_percent_of_the_mean_size": 27.9, "mean_absolute_difference_in_changes_between_members_as_percent_of_their_mean_size": 5.7}, "r²SCAN against HSE06": {"on_each_member's_sign": {"agree": 3, "disagree": 1}, "on_each_pair's_order": {"agree": 5, "disagree": 0, "too_close_to_tell": 1}, "mean_difference": 2.07, "mean_absolute_difference_as_percent_of_the_mean_size": 82.8, "mean_absolute_difference_in_changes_between_members_as_percent_of_their_mean_size": 18.4}}}]}